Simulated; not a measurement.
{"formula": "Cs2Pd(CO3)2", "space_group": "C2/m", "property": "relaxed structure and formation energy", "method": {"name": "r²SCAN", "program": "dft", "known_error": "On oxides and halides in our tests, it missed measured formation enthalpies by 0.07 eV per atom and volumes by 1% on average. Its competing phases and elements may have used any of our builds. Put on one zero, their energies agreed within 0.13 meV per atom in nine of ten, but about one magnetic run in fifty ended in another state."}, "notes": ["A learned potential took the relaxation's first steps, and DFT finished it. No distortion of lower symmetry was looked for, except any that an order of spins or orbitals brings, so the crystal may be unstable against one.", "The hull is built from a list of measured and predicted phases of these elements, in the same method. Most of those were relaxed by a learned potential and then loosely by DFT, which in a few left the potential's cell as it was.", "In our tests the cohesive energies of 22 transition metals missed by 0.4 eV per atom on average, and a compound carries its elements' errors in proportion.", "A label such as O1 counts that element's sites, in the structure's order.", "Our list of phases has no other structure of this formula, so none was compared.", "In our tests on compounds of Rh, Ir, Pd, Pt or Au with oxygen or a halogen, the gap in r²SCAN was typically 30 to 50% narrower than HSE06's, which may itself be too wide."], "structure": {"cell": {"a": 12.608, "b": 5.059, "c": 6.829, "beta": 116.42}, "sites": [["Cs", "4i", 0.1884, 0, 0.6966], ["Pd", "2a", 0, 0, 0], ["C", "4i", 0.5015, 0, 0.7963], ["O", "4i", 0.3904, 0, 0.151], ["O", "8j", 0.0611, 0.282, 0.2371]], "relaxed_in": "r²SCAN", "before_relaxation": {"source": "a calculated one from the Alexandria database", "space_group": "C2/m", "cell": {"a": 12.918, "b": 5.117, "c": 7.011, "beta": 117.88}, "sites": [["Cs", "4i", 0.1894, 0, 0.6995], ["Pd", "2a", 0, 0, 0], ["C", "4i", 0.4992, 0, 0.7952], ["O", "4i", 0.3939, 0, 0.1565], ["O", "8j", 0.0634, 0.2828, 0.237]]}}, "values": {"formation_energy_eV_per_atom": -1.538, "energy_above_hull_meV_per_atom": 4, "cohesive_energy_eV_per_atom": 4.97, "band_gap_eV": 1.15, "gap_is_direct": true, "least_direct_gap_eV": 1.15, "density_g_per_cm3": 4.19, "volume_Å3_per_atom": 17.73, "magnetic_order": "none", "dimensions_of_bonding": 3, "is_polar": false, "nearest_neighbours_Å": {"C–O": 1.25, "Pd–O": 2.03, "Cs–O": 3.01}, "neighbours": {"Cs": "7 O at 3.01 to 3.18 Å [2 more O at 3.66 Å]", "Pd": "4 O at 2.03 Å [PdO₄ square]", "C": "3 O (1 at 1.25 and 2 at 1.32 Å)", "O1": "1 C at 1.25 Å and 3 Cs (1 at 3.01 and 2 at 3.06 Å)", "O2": "1 C at 1.32 Å, 1 Pd at 2.03 Å (C–O–Pd 118°) and 2 Cs at 3.16 and 3.18 Å"}, "shortest_distances_of_other_pairs_Å": {"Cs–Pd": 3.78}, "lowest_mixture_of_other_formulas": [{"formula": "Cs2C2O5", "space_group": "P2_1", "share_of_atoms": 0.818, "formation_energy_eV_per_atom": -1.755, "structure_is_from": "our own calculations"}, {"formula": "PdO", "space_group": "P4_2/mmc", "share_of_atoms": 0.182, "formation_energy_eV_per_atom": -0.586, "structure_is_from": "the Materials Project"}], "energy_above_that_mixture_meV_per_atom": 4}, "notes_on_the_results": {"notes": ["Through its 4 O, Pd shares corners with 4 C. Through its 3 O, C shares corners with 2 Pd. That count leaves out Cs.", "The formation energy is relative to bcc Cs, fcc Pd (ferromagnetic in r²SCAN, unlike the real metal; the moments lower that metal by about 10 meV per Pd atom), graphite and O₂ molecules.", "The relaxed crystal is itself among the listed phases, one from Alexandria.", "No moments survive from a start with parallel spins.", "The band gap is direct, at the zone-boundary point k = (0.5, 0.5, 0). The valence bands are as high at the zone-boundary point k = (0.5, 0.5, −0.5), to within 0.01 eV. Here k is in the reciprocal axes of the conventional cell."]}, "run_times": {"relaxation_and_ground_state": ["The learned potential PET-MAD, first guess at the structure, which DFT may not use (11 atoms): 13 s on 4 vCPUs (AMD EPYC).", "r²SCAN single point, 2 runs (11 atoms): 10 s (48 k-points, spin-polarised) and 10 s (240 k-points) on 4 vCPUs (AMD EPYC).", "r²SCAN relaxation (11 atoms, 48 k-points, 8 steps): 11 s on 4 vCPUs (AMD EPYC).", "r²SCAN single point with band energies, 2 runs (11 atoms, 48 k-points): 9 s (bands at 35 k-points) and 12 s (bands at 87 k-points) on 4 vCPUs.", "Together these used 4.3 vCPU-minutes."]}}